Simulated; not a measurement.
{"formula": "EuInI3", "space_group": "Cmcm", "property": "Mössbauer parameters", "of": {"nucleus": "151Eu"}, "method": {"name": "r²SCAN+rVV10", "program": "dft", "known_error": "In our tests its isomer shifts missed 26 measured ones by 1.3 mm/s on average, of a range of 14."}, "notes": ["The parameters are for atoms at rest. Velocities are for the γ ray of 21.54 keV. The coupling is eQVzz, for the ground level's tabulated quadrupole moment Q of +903 mb (Stone, IAEA, INDC(NDS)-0833, 2021).", "The isomer shift is against EuF₃, from the density at the nucleus by a straight line that is fitted to the measured shifts of 26 sites. It spreads the shifts of Eu(II) about half as widely again as they are measured. For Eu(III) it has held only in oxides and a fluoride. Beside Cl and Br, r²SCAN left that ion partly divalent, and its shift 4 mm/s too low. We haven't compared this nucleus's calculated couplings with measured ones.", "Spin–orbit coupling is left out, which can move the gradients at and beside Eu, In and I. In our tests it moved some heavy elements' by next to nothing, and Bi's in Bi₂Se₃ by over half.", "The gradients are those of the magnetic state, whose order, uneven filling of the orbitals or slight distortion can give a site a gradient or an asymmetry that the structure's symmetry forbids.", "The remaining notes are on the crystal's structure and ground state.", "r²SCAN can make the volume of a compound of divalent Eu 5% too small.", "r²SCAN puts europium's filled 4f states too high, so the real gap may be much wider than r²SCAN's.", "With spin–orbit coupling a gap in r²SCAN+rVV10 is usually too narrow, so it needn't be nearer the real one than the gap without.", "r²SCAN+rVV10 can choose the wrong magnetic order, or give one to a crystal that really has none."], "caution": "The crystal's structure or ground state is in some doubt; see the notes after the results.", "values": {"sites": {"Eu": {"isomer_shift_mm_per_s": -13.3, "quadrupole_coupling_mm_per_s": 2.79, "Vzz_1e21_V_per_m2": 2.22, "asymmetry": 0.01, "Vzz_axis": "at 56° to its shortest bond (to I)"}}}, "structure": {"cell": {"a": 4.648, "b": 14.97, "c": 11.763}, "sites": [["Eu", "4a", 0, 0, 0], ["In", "4c", 0, 0.2514, 0.25], ["I", "4c", 0, 0.9163, 0.25], ["I", "8f", 0, 0.3576, 0.5591]], "relaxed_in": "r²SCAN+rVV10", "starting_structure": "a calculated one, made by putting other elements into a structure from the Materials Project or the Crystallography Open Database and relaxing it with the learned potential PET-OMat"}, "ground_state": {"method": "r²SCAN+rVV10", "program": "dft", "energy_above_hull_meV_per_atom": 20, "magnetic_order": "ferromagnetic", "kind_of_order_is_decided_in_this_method": false}, "notes_on_the_results": {"notes": ["No hyperfine field is given, since in our tests at Eu and Gd its contact part was 3 to 8 times the whole measured field.", "The remaining notes are on the crystal's structure and ground state.", "The magnetic order is undecided, since the lowest states are too close to rank with confidence.", "The gap depends on the order: in r²SCAN+rVV10 and on the same k-points, another state, with opposed spins and no net moment, has a gap that is 0.10 eV wider."]}, "run_times": {"this_property": ["r²SCAN+rVV10 single point with electric field gradients (10 atoms, 96 k-points, spin-polarised): 52 s on 16 vCPUs (Intel Xeon)."]}}